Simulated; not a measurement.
{"formula": "K4ZnO3", "space_group": "P-1", "property": "band gap", "method": {"name": "HSE06, without phonons or spin–orbit coupling, but for the values that name the coupling", "program": "dft", "known_error": "In our tests on 31 oxides and halides of Zn, Cd, Ga, In, Ge, Sn or Sb, HSE06's gap was nearly always narrower than the measured one, by 0.55 eV on average."}, "structure": {"cell": {"a": 6.916, "b": 8.788, "c": 10.927, "alpha": 77.59, "beta": 89.22, "gamma": 70.69}, "sites": [["K", "2i", 0.0086, 0.4672, 0.1985], ["K", "2i", 0.1218, 0.9103, 0.6669], ["K", "2i", 0.1273, 0.0838, 0.8836], ["K", "2i", 0.1892, 0.3553, 0.584], ["K", "2i", 0.2784, 0.6565, 0.9869], ["K", "2i", 0.3383, 0.1235, 0.3782], ["K", "2i", 0.395, 0.8652, 0.2057], ["K", "2i", 0.4782, 0.5575, 0.7046], ["Zn", "2i", 0.2137, 0.7196, 0.4399], ["Zn", "2i", 0.3337, 0.2304, 0.0608], ["O", "2i", 0.0586, 0.6794, 0.5806], ["O", "2i", 0.1058, 0.1585, 0.1088], ["O", "2i", 0.142, 0.6875, 0.2828], ["O", "2i", 0.3541, 0.3634, 0.9031], ["O", "2i", 0.4255, 0.8015, 0.4673], ["O", "2i", 0.4425, 0.8343, 0.8179]], "relaxed_in": "r²SCAN", "starting_structure": "a calculated one from the Materials Project"}, "values": {"band_gap_eV": 3.24, "gap_type": "direct", "valence_top_at": "Γ", "conduction_bottom_at": "Γ", "least_direct_gap_eV": 3.24, "band_gap_with_spin_orbit_eV": 3.24}, "ground_state": {"method": "r²SCAN", "program": "dft", "energy_above_hull_meV_per_atom": 0, "band_gap_eV": 2.26, "magnetic_order": "none"}, "notes_on_the_results": {"notes": ["Spin–orbit coupling doesn't change the gap in r²SCAN on this structure, and so is taken not to change HSE06's."]}, "run_times": {"this_property": ["HSE06 single point with band energies (32 atoms, 18 k-points, bands at 7 k-points): 48 s on 32 vCPUs (AMD EPYC).", "r²SCAN+SOC single point with band energies (32 atoms, 24 k-points, with a search for the band edges over many further k-points): 50 s on 16 vCPUs (AMD EPYC).", "Together these used 39 vCPU-minutes.", "Of these, the runs added for a study of the band edges with spin–orbit coupling (methods run: r²SCAN+SOC) used 13 vCPU-minutes.", "A calculation may also rest on runs that weren't added for it."]}}